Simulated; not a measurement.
{"fragment": "N", "formula": "N", "covered_by": "O*, 13 in the cell, or 14.3 a nm²", "face": "CoAl(110)", "about": "Part of a network of reactions for the thermal atomic layer deposition of CoAl on itself. The slab was cut from the crystal at rev-vdW-DF2's lattice (a = 2.839 Å), and is 6.2 Å thick, with its lowest 50% of atoms held and Al and Co outermost. It's the face that NiAl and RhAl have lowest in rev-vdW-DF2, and its surface energy is 5% above that of CoAl's own lowest, (210), at the middle of the film's range of chemical potentials. In rev-vdW-DF2's tests of this slab with Cl, CO and an adatom, a finer k-mesh than the energies' moved an energy of adsorption by up to 0.02 eV (0.8%), a wider cell (where the site was the same) by 0.006 eV (0.3%), and more held layers by 0.04 eV (1.9%), where the percentages are of those energies' mean size. The clean slab has no moment in rev-vdW-DF2, but r²SCAN+rVV10 has a magnetic state that is 41 meV an atom lower, which isn't used.", "method": "Plane-wave PAW DFT in our DFT code. rev-vdW-DF2 made the structures and vibrations, from starts that learned potentials proposed, and r²SCAN+rVV10, optB88-vdW and RPBE are single points on those structures. optB88-vdW is close kin to rev-vdW-DF2, so their agreement shows little. RPBE has no dispersion, so it binds large fragments too weakly, to the slab and to each other. A star marks what is adsorbed. Energies are electronic, with no zero-point energy unless they say so. PET-MAD ran with D3 dispersion. The slab is Al32Co32, with its lowest 32 atoms held, in a cell of 0.91 nm² by 22.5 Å, with a dipole correction. Its k-mesh is 2×2 shifted for structures and 3×3 shifted for energies, which are extrapolated from a Gaussian smearing of 0.2 eV. Each energy had a search for lower electronic states. rev-vdW-DF2's also tested for a magnet, and the other methods have spin only where it found one. In a bond or a structure the slab's atoms are marked (s) and the layer's (l), and z is from the slab's highest atom under the layer alone. Atoms count as bonded within 1.22 times the sum of their covalent radii plus 0.1 Å, and hollows of different stacking aren't told apart. Wavenumbers are with the slab held still, so by the reduced mass the stretch of a bond to one of its atoms is too low, by up to about half where that atom is much the lighter. The layer is held still too, so the stretch of a heavy atom's bond to one of its light atoms can be several times too low. The layer's copies are spectators, and whatever the equation names is added to them. Every structure has that same count, which stay whole on the slab but are arranged anew, and its energy is taken against the layer alone, as its own search arranged it, which needn't be the lowest way. What is added can squeeze the spectators into the rest of a small cell, which can cost more than on a wide face at this coverage. Only a metal atom that is added, bare or in a complex, may bond to spectators, and not if one of its ligands is their like. Any other bond to one counts as another species, and so as another step. Whether such a layer would form, or last at a process's temperature, isn't tested here.", "the_layer_alone_in_rev-vdW-DF2": {"copies_by_their_bonds": {"O to 2 Al and 1 Co": 8, "O to 2 Al and 2 Co": 3, "O to 2 Al and 4 Co": 1, "O to 1 Al and 2 Co": 1}, "copies_under_a_slab_atom": 1, "it_rebuilds_the_face": "It moves atoms of the slab by up to about 1.4 Å."}, "known_errors": ["Against 9 binding energies of H, O and small molecules on Ru, Rh and Ir, derived from measurements, the mean absolute error was 0.33 eV (29% of the mean size) in rev-vdW-DF2, 0.49 (43%) in r²SCAN+rVV10, 0.33 (29%) in optB88-vdW and 0.29 (25%) in RPBE. In rev-vdW-DF2, all of them were too strong. RPBE's error is mostly that of NH₃ and two alkanes, which it binds too weakly or not at all. In rev-vdW-DF2, 7 differences between them of over 0.2 eV (0.61 on average) were 25% off, and 100% had the right sign. So rev-vdW-DF2 missed our pass mark (0.2 eV and 25%, with differences under 50% off and 85% right in sign). Trends between faces are barely tested. No measured case had a halogen, a precursor or a large ligand, or was on Mo or a compound.", "That check is of clean faces. Among spectators only two values were checked, water's binding among O on Ru and CO's barrier to burning among O on Rh (with 0.44 of a layer, against the measured 0.5), and the mean absolute error was 0.18 eV (20% of the mean size) in rev-vdW-DF2, 0.33 (37%) in r²SCAN+rVV10, 0.18 (21%) in optB88-vdW and 0.27 (30%) in RPBE. These are too few for a pass.", "A lower arrangement may exist. A fragment that is no step's reactant has seldom had such a start.", "Of 161 random states and tops on covered faces, a search twice as long from another seed found one lower by over 0.1 eV for 29 (18%), by 1.12 eV at most, and only a higher one for 25. It found one for 1 of the 2 that had none.", "In 14 random cases with no spin in the narrower cells, VASP's r²SCAN+rVV10 gave the saddles' heights over their two ends within 0.008 eV of this program's on average (1.0% of their mean size), and 0.04 eV at worst."], "search": "The learned potential PET-MAD relaxed 128 starts, and then 128 changes to the lowest. Some were set aside, as it bonded to a spectator (36 starts); one of the slab's atoms left its site (19 starts); a spectator rose out of contact with the slab (4 starts); two spectators came within bonding distance (1 start). Another learned potential relaxed the lowest again. DFT relaxed 2 of the proposed structures.", "reaction": "NH3(g) → N* + 1.5 H2(g)", "its_energy_eV": {"covered": {"optB88-vdW": 0.21, "RPBE": 1.21, "signs": "agree"}, "clean": {"rev-vdW-DF2": 0.05, "r²SCAN+rVV10": 0.02, "optB88-vdW": 0.01, "RPBE": 0.61}}, "rise_from_the_clean_face_eV": {"optB88-vdW": 0.2, "RPBE": 0.6, "signs": "agree"}, "in_rev-vdW-DF2": {"bonded": "N to 2 Al and 3 Co", "bonded_on_the_clean_face": "N to 3 Al and 2 Co", "bonds_to_the_slab_Å": {"N1–Co(s)": [1.79, 1.88, 1.96], "N1–Al(s)": [2.01, 2.07]}, "bader_charge_e": -1.51, "work_function_eV": {"the_layer_alone": 5.79, "with_it": 5.78}, "moment_of_the_cell_μB": {"the_layer_alone": 1.75, "with_it": 5.85}, "wavenumbers_cm-1": "341 489 674", "sum_of_the_atoms_moments_without_their_signs_μB": {"about": "Some moments are opposed, so a change in the cell's moment may be one of their order.", "the_layer_alone": 12.6, "with_it": 10.5}, "to_the_nearest_spectators_Å": ["N1–O(l) 2.64", "N1–O(l) 2.82", "N1–O(l) 2.95"], "structure_Å": "N1 0.00 0.00 -1.28; Co(s) 0.06 -0.07 -3.24; Al(s) 1.08 0.83 0.28; Al(s) -0.44 -1.27 0.22; Co(s) -1.41 1.10 -1.40; Co(s) 1.57 -0.98 -1.55; O(l) 0.10 -0.08 1.36; O(l) 0.90 -2.43 -0.18; O(l) 2.65 -0.10 0.01"}, "doubts": ["Some of these results are doubtful; see the notes after them."], "notes_on_the_results": {"doubts": ["N*, with the layer, moves an atom of the slab by about 1.87 Å, so it doesn't simply lie on the face as that was cut.", "N* has a moment, but r²SCAN+rVV10 would make the whole slab a magnet. So that method ran without spin, and its energy includes rev-vdW-DF2's change with spin, of -0.37 eV.", "In rev-vdW-DF2 1 of 2 starts of N* didn't stay as they were. The lowest of those moved an atom of the surface by 2.0 Å, 1.10 eV above the given state.", "The layer itself may not last. In rev-vdW-DF2 a structure of it in which one of the slab's atoms left its site lay 0.78 eV lower, and was set aside.", "The layer alone has a moment, but r²SCAN+rVV10 would make the whole slab a magnet. So that method ran without spin, and its energy includes rev-vdW-DF2's change with spin, of -0.18 eV."]}, "run_times": ["a search for a fragment's layers with the learned potential PET-MAD (80 atoms): 2,320 s on 16 vCPUs (AMD EPYC).", "anneals by molecular dynamics, and relaxations with a learned potential, and not DFT (77 atoms): 122 s on one shared H100.", "relaxations with a learned potential, and not DFT, 2 runs (77 to 78 atoms): 2 to 4 s each on one shared H100.", "rev-vdW-DF2 relaxation of a slab in our DFT code, 9 runs (77 to 78 atoms): 38 to 836 s each on 16 vCPUs (AMD EPYC, Intel Xeon).", "rev-vdW-DF2 single point on a slab in our DFT code, with a search for lower electronic states, 10 runs (77 to 78 atoms): 28 to 1,720 s each on 16 vCPUs (AMD EPYC, Intel Xeon).", "a search for a fragment's poses with the learned potential PET-MAD (65 atoms): 56 s on 16 vCPUs (AMD EPYC).", "a search for a fragment's poses among spectators with the learned potential PET-MAD (78 atoms): 888 s on 16 vCPUs (AMD EPYC).", "r²SCAN+rVV10 single point on a slab in our DFT code, with a search for lower electronic states, 3 runs (77 to 78 atoms): 63 to 227 s each on 16 vCPUs (AMD EPYC, Intel Xeon).", "optB88-vdW single point on a slab in our DFT code, with a search for lower electronic states, 3 runs (77 to 78 atoms): 224 to 503 s each on 16 vCPUs (AMD EPYC, Intel Xeon).", "RPBE single point on a slab in our DFT code, with a search for lower electronic states, 3 runs (77 to 78 atoms): 345 to 937 s each on 16 vCPUs (AMD EPYC, Intel Xeon).", "rev-vdW-DF2 force constants of an adsorbate by finite differences in our DFT code (78 atoms): 209 s on 16 vCPUs (AMD EPYC)."]}